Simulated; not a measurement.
{"formula": "Mn4FeO8", "space_group": "C2/m", "property": "effective masses", "method": {"name": "r²SCAN+U without spin–orbit coupling or phonons, as the bare bands' conductivity masses, averaged over each edge's carriers at 300 K", "program": "The DFT code and BoltzTraP2 26.3.1", "known_error": "We have no test on magnets, whose masses depend strongly on the functional and the U."}, "notes": ["A carrier's mass is the harmonic mean over directions.", "The distance to the next band is the least at one k-point, among the states within 0.1 eV of the edge.", "A density-of-states mass is that of one band with both spins which would hold as many carriers.", "The moments are held in their order, which a real crystal may have lost at 300 K. Another order, even of nearly the same energy, can halve or double a heavy mass.", "These masses can depend strongly on the U, and with the same U two codes differed by a quarter in one of our tests. Real carriers in such a crystal may hop as small polarons, which are left out.", "Coordinates of k are in the reciprocal axes of the conventional cell.", "The remaining notes are on the crystal's structure and ground state.", "In our tests on oxides, the gap in r²SCAN with a U missed measured ones by 0.5 eV on average, and was about as often too wide as too narrow.", "r²SCAN+U can choose the wrong magnetic order, or give one to a crystal that really has none."], "caution": "Some of these results are doubtful; see the notes after them.", "structure": {"cell": {"a": 10.406, "b": 5.741, "c": 6.092, "beta": 123.7}, "sites": [["Mn", "2a", 0, 0, 0], ["Mn", "2d", 0, 0.5, 0.5], ["Mn", "4e", 0.25, 0.25, 0], ["Fe", "2b", 0, 0.5, 0], ["O", "4i", 0.2588, 0, 0.2154], ["O", "4i", 0.2644, 0, 0.809], ["O", "8j", 0.0288, 0.2463, 0.8051]], "relaxed_in": "r²SCAN+U (U = 1.7 eV on Mn and 2.5 eV on Fe)", "starting_structure": "a calculated one from the Materials Project"}, "values": {"electron_mass_mₑ": 0.93, "electron_masses_by_direction_mₑ": {"along b": 0.4, "at 2° from c": 1.5, "at 2° from the normal to the bc plane": 22}, "electron_density_of_states_mass_mₑ": 2.2, "effective_density_of_conduction_states_at_300_K_per_cm3": 8.4e+19, "conduction_bottom_at": "near k = (0.19, 0.51, 0.02)", "distance_to_the_next_conduction_band_of_its_spin_eV": 0.25, "distance_to_the_conduction_bottom_of_the_other_spin_eV": 0.92, "hole_mass_mₑ": 1.1, "hole_masses_by_direction_mₑ": {"at 9° from the normal to the bc plane": 0.55, "along b": 1.7, "at 9° from c": 2.5}, "hole_density_of_states_mass_mₑ": 0.89, "effective_density_of_valence_states_at_300_K_per_cm3": 2.1e+19, "valence_top_at": "Γ", "distance_to_the_next_valence_band_of_its_spin_eV": 1.8, "distance_to_the_valence_top_of_the_other_spin_eV": 1.02}, "ground_state": {"method": "r²SCAN+U", "program": "dft", "energy_above_hull_meV_per_atom": 92, "magnetic_order": "ferrimagnetic"}, "notes_on_the_results": {"notes": ["HSE06 puts the conduction bottom at zone-boundary point k = (0.5, 0.5, −0.5), so the electrons' masses may differ from these.", "The gap of these bands, 0.34 eV, is well under HSE06's, 1.46, but HSE06 can overstate the gaps of such compounds, so either may be the nearer.", "The real crystal may be a metal, without these band edges."]}, "run_times": {"this_property": ["r²SCAN+U single point with band energies, 6 runs (13 atoms, 288 k-points, spin-polarised): from 12 s (bands at 1 k-point) to 30 s (bands at 286 k-points) on 16 vCPUs (AMD EPYC), summing to 2.3 min.", "BoltzTraP2, band interpolation and Boltzmann transport (13 atoms, 3 bands, 607 irreducible k-points): 7 s on 4 vCPUs (Intel Xeon).", "Together these used 38 vCPU-minutes."]}}